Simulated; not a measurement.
{"formula": "Cd2Re2O7", "space_group": "I-4m2", "property": "sound speeds, the Debye temperature, and rough estimates of the thermal conductivity", "method": {"name": "Christoffel's equation for sound, starting from the crystal as relaxed in revPBE", "program": "dft", "run_in": "revPBE", "by_quantity": ["Debye temperature, longitudinal speed of sound, transverse speed of sound: revPBE, from the elastic constants"], "in_general": "The elastic constants, from strained cells in the ground state's own method, give the speeds and the Debye temperature. Cahill's model gives the conductivity of a glass, and Slack's formula a rough one for the crystal, with no scattering calculated and the anharmonicity guessed from Poisson's ratio. In our test on 51 measured crystals, with r²SCAN's elastic constants, Slack's was typically off by a factor of 2.6, either way. The ground state's own program gives the stresses. Our own scripts fit the elastic constants to them, and apply the published formulas."}, "values": {"longitudinal_sound_speed_of_a_polycrystal_in_km/s": 5.49, "shear_sound_speed_of_a_polycrystal_in_km/s": 2.95, "Debye_mean_of_the_sound_speeds_in_km/s": 3.29, "highest_sound_speed_in_any_direction_in_km/s": 5.58, "lowest_sound_speed_in_any_direction_in_km/s": 2.79, "acoustic_impedance_of_a_polycrystal_in_MRayl": 45.8, "Debye_temperature_from_the_elastic_constants_in_K": 419, "least_lattice_thermal_conductivity_at_300_K_by_Cahill's_model_in_W/(m_K)": 1.01, "lattice_thermal_conductivity_at_300_K_by_Slack's_formula_in_W/(m_K)": null}, "structure": {"cell": {"a": 7.363, "c": 10.432}, "sites": [["Cd", "8i", 0.2357, 0, 0.8598], ["Re", "8i", 0.2519, 0, 0.3771], ["O", "2a", 0, 0, 0], ["O", "2c", 0, 0.5, 0.25], ["O", "4e", 0, 0, 0.2965], ["O", "4f", 0, 0.5, 0.5806], ["O", "8g", 0.3214, 0.3214, 0], ["O", "8h", 0.302, 0.802, 0.25]], "relaxed_in": "revPBE", "starting_structure": "a measured one from the Crystallography Open Database"}, "notes_on_the_results": {"notes": ["Sound, from the elastic constants by the DFT code's revPBE: in a polycrystal 5.49 km/s lengthwise and 2.95 in shear, from a bulk modulus of 155 GPa, a shear modulus of 72.6 GPa and a density of 8.33 g/cm³. Its acoustic impedance is 45.8 MRayl.", "The three waves' speeds in km/s are 5.45, 3.08 and 2.85 along a; 5.44, 3.08 and 3.08 along c. Over all directions they range from 2.79 to 5.58.", "Debye temperature: 419 K, from a mean speed of 3.29 km/s, which is over the single crystal's directions and weights the slowest waves most.", "Cahill's model gives 1.01 W/(m K) at 300 K for the conductivity that its lattice would have as a glass, which is roughly the least that it could have.", "In revPBE it is a metal, whose electrons carry and scatter heat, so Slack's estimate is left out."]}, "run_times": {"this_calculation": ["revPBE relaxation in a fixed cell for the elastic constants, 4 runs (44 atoms, 567 k-points): from 15 min (8 steps) to 67 min (12 steps) on 16 vCPUs, summing to 2.6 h."]}}